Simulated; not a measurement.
{"formula": "U4PuO10", "space_group": "R-3m", "property": "plasma frequency and Fermi velocity", "method": {"name": "r²SCAN+U (U = 1 eV on uranium and 1 eV on Pu)", "program": "The DFT code and BoltzTraP2 26.3.1", "known_error": "In our tests on 28 metals, its plasma frequencies missed the measured ones by 13% in the median and were mostly too high, most of all in the magnets Fe and FeSn, at 1.7 and 2.6 times the measured."}, "notes": ["BoltzTraP2 interpolated the bands from 757 irreducible k-points. The sums over the Fermi surface are at 300 K, without spin–orbit coupling, averaged over magnetic domains. The plasma frequency is Drude's, unscreened. All electrons are taken to have one mean free path λ, which isn't calculated. Correlations that make electrons heavier are left out.", "In reality an actinide's 5f bands are much changed by spin–orbit coupling and by correlation, which are left out, so these figures are only a rough guide wherever those bands reach the Fermi level.", "These figures depend on the U, and this method can leave a real Mott insulator metallic.", "These are the figures of the magnetic order that is given, and can change much with that order.", "The remaining notes are on the crystal's structure and ground state.", "The ground state's moments on uranium and plutonium are the spins alone, without the orbital moments that spin–orbit coupling brings. The real moments on uranium and plutonium, and their order, may be quite different, or they may vanish.", "r²SCAN+U can choose the wrong magnetic order, or give one to a crystal that really has none."], "caution": "Some of these results are doubtful; see the notes after them.", "values": {"plasma_frequency_eV": 1.09, "rms_fermi_velocity_1e5_m_per_s": 1.92, "resistivity_times_mean_free_path_1e-16_ohm_m2": 82.4, "lowest_plasma_frequency_eV": 0.03, "highest_plasma_frequency_eV": 1.33, "resistivity_times_mean_free_path_along_best_axis_1e-16_ohm_m2": 55.0, "resistivity_times_mean_free_path_along_worst_axis_1e-16_ohm_m2": null, "spin_polarisation_of_current_percent": 100}, "structure": {"cell": {"a": 3.896, "c": 46.576}, "sites": [["U", "6c", 0, 0, 0.2002], ["U", "6c", 0, 0, 0.3996], ["Pu", "3a", 0, 0, 0], ["O", "6c", 0, 0, 0.0511], ["O", "6c", 0, 0, 0.1502], ["O", "6c", 0, 0, 0.2498], ["O", "6c", 0, 0, 0.3511], ["O", "6c", 0, 0, 0.4497]], "relaxed_in": "r²SCAN+U (U = 1 eV on uranium and 1 eV on Pu)", "starting_structure": "a calculated one from the Alexandria database"}, "ground_state": {"method": "r²SCAN+U", "program": "dft", "energy_above_hull_meV_per_atom": 13, "magnetic_order": "ferromagnetic", "kind_of_order_is_decided_in_this_method": false}, "notes_on_the_results": {"notes": ["The plasma frequency is 1.33 eV in the ab plane and 0.03 along c, with a root mean square of 1.09.", "The resistivity times λ is 55.0 × 10⁻¹⁶ Ω m² in the ab plane and over 100000 along c, with a harmonic mean of 82.4. A product of over 999 isn't given as a value, since it is only rough, and the k-mesh's noise can make it far too low.", "The mean plasma frequency is 1.09 eV for the majority spin and 0.00 eV for the minority spin, which add in squares. In these sums the two spins have 0.17 and 0.00 states per eV and atom. With one relaxation time, the current's spin polarisation is 100%, in favour of the majority spin.", "A plasma frequency under 0.2 eV may be mostly the k-mesh's noise.", "The remaining notes are on the crystal's structure and ground state.", "The magnetic order is undecided, since the lowest states are too close to rank with confidence.", "An order of the f orbitals strains the crystal by up to 0.4% and shifts atoms by up to 0.04 Å, which is averaged out in the structure that is given.", "The crystal comes out as a metal with its U, which suits insulators: a U favours moments, and an order of charges or orbitals that would open a gap can be missed."]}, "run_times": {"this_property": ["r²SCAN+U single point with band energies, 6 runs (15 atoms, 768 k-points, spin-polarised): from 6.1 min (bands at 320 k-points) to 18 min (bands at 113 k-points) on 16 vCPUs, summing to 71 min.", "BoltzTraP2, band interpolation and Boltzmann transport, 3 runs (15 atoms, 8 bands): from 3 s (307 irreducible k-points) to 4 s (757 irreducible k-points) on 4 vCPUs (AMD EPYC), summing to 11 s.", "Together these used 19 vCPU-hours."]}}